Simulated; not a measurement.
{"formula": "La3Pd2Ag4", "space_group": "C2/m", "property": "optical response and colour of a metal", "method": {"name": "r²SCAN", "program": "dft", "known_error": "In our tests on 21 metals, its reflectance near 633 nm missed the measured one by 4 percentage points in the median, but by 19 to 28 in copper, TiN and AuAl₂, and in an earlier test by 38 in VN."}, "notes": ["The spectrum is that of independent particles, without local fields or spin–orbit coupling. The free electrons' damping isn't calculated, but taken as 0.1 eV. The transitions between bands are smeared by 0.1 eV, and their lifetimes, which would smooth peaks and dips, are left out.", "A reflectance is a flat surface's at normal incidence, and the colour is that of its mirror reflection in daylight. They and ε are means over polarisations. The film is free-standing and has that mean ε, and the sunlight is AM1.5G. The sphere is far smaller than the wavelength, and a value for a range is a mean over photon energy.", "r²SCAN puts the filled d bands of Ag too high, so any transitions from them begin too low, in a true metal by some tenths of an eV. r²SCAN misplaces the f levels of La, so the transitions from or to them are unreliable.", "The lowest plasmon is taken as the first energy at which ε₁ rises through zero with an ε₂ under 2, or under 5 if that zero is sharp. The strongest peak of energy loss can lie far higher. Over 8 eV ε₁ often grazes zero, so the plasmon can be many eV wide, and another zero could have counted. Its energy hasn't been tested against measurement."], "structure": {"cell": {"a": 11.643, "b": 4.431, "c": 9.279, "beta": 116.13}, "sites": [["La", "2a", 0, 0, 0], ["La", "4i", 0.3154, 0, 0.3614], ["Pd", "4i", 0.3917, 0, 0.7332], ["Ag", "4i", 0.0149, 0, 0.3579], ["Ag", "4i", 0.2646, 0, 0.924]], "relaxed_in": "r²SCAN", "starting_structure": "a calculated one from the Alexandria database"}, "values": {"unscreened_plasma_energy_of_free_electrons_eV": 3.38, "least_unscreened_plasma_energy_over_polarisations_eV": 3.05, "polarisation_of_plasmon_and_onset": "in the direction in which the crystal conducts best", "lowest_plasmon_eV": 10.35, "interband_onset_eV": null, "reflectance_percent": {"450 nm": 42, "550 nm": 45, "633 nm": 53, "650 nm": 55}, "permittivity_at_633_nm": {"ε1": -3.9, "ε2": 11}, "interband_ε2": {"0.5 eV": 70, "0.75 eV": 45, "1 eV": 34, "1.25 eV": 25, "1.5 eV": 18, "2 eV": 10, "3 eV": 9.9, "5 eV": 6.3}, "plasmonic_quality_−ε1/ε2_at_633_nm": 0.36, "colour_CIELAB": {"L*": 74, "a*": 5, "b*": 4, "C*": 6}, "sunlight_absorbed_by_an_opaque_piece_percent": 42, "daylight_through_a_10_nm_film_percent": 39, "width_of_hyperbolic_range_eV": 0.0, "absorption_of_a_small_sphere_in_water_um2_per_um3": {"400 to 700 nm": 23, "700 to 1350 nm": 6.3}, "mean_interband_ε2_from_800_to_2500_nm": 35}, "ground_state": {"method": "r²SCAN", "program": "dft", "energy_above_hull_meV_per_atom": 39, "magnetic_order": "none"}, "notes_on_the_results": {"notes": ["The free electrons' plasma energy is 3.38 eV (3.7 along b, 3.3 at 27° from c and 3.1 at 53° from a). The plasmon is given for light polarised in the direction in which the crystal conducts best. With the transitions between bands, the lowest plasmon lies at 10.35 eV, where that polarisation's ε₁ rises through zero and ε₂, with the free electrons' part, is 1.0.", "For light polarised in the direction in which the crystal conducts best, the ε₂ of the transitions between bands is already over 1 at 0.3 eV, the lowest energy that is looked at, so no onset is given. A clear window, in which it stays under 1 just above the plasmon, is looked for only where the plasmon lies under 5 eV.", "At 633 nm, by axis, ε is −6.0 + 11i along b, −5.4 + 9.5i at 15° from c and −0.34 + 12i at 41° from a. Depending on the polarisation, the reflectance runs from 46 to 58%, a contrast of 12 points.", "The absorption of a small sphere of it in water has no strong, clear peak between 0.5 and 5 eV, but rises to 70 μm² per μm³ by 5 eV. The sphere's plasmon needs ε₁ near −3.5 and a small ε₂.", "From 2.00 eV to 3.20 eV, ε₁ is negative for one polarisation and positive for another, and that is the widest of several such stretches. But to count as hyperbolic it has to be larger in size than ε₂ in both, and no such range is 0.05 eV wide. Within that stretch it comes nearest at 2.20 eV, where ε is −2.8 + 10i along b and 1.8 + 12i at 50° from a."]}, "run_times": {"this_property": ["r²SCAN single point with independent-particle optics (9 atoms, 288 k-points, 182 bands, k·p interpolation between the k-points): 3.4 min on 4 vCPUs (AMD EPYC)."]}}